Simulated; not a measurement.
{"material": "amorphous SiO₂/largely crystalline HfO₂ with an oxide layer of 50% Be and 50% Ra", "family": "dipole layers between amorphous silica and largely crystalline hafnia", "design": {"dopant": "Ra", "codopant": "Be", "share": 50}, "added_cations_1e14_per_cm2": {"Be": 3.63, "Ra": 3.63}, "method": "Learned potentials made this structure. NEP89 quenched the two films, and PET-MAD relaxed them, and then, with every mass set to 25 u, melted the middle of the stack at 5000 K, held it at 3200 K for 4.5 ps, cooled it to 1400 K in 9 ps and then to 100 K, and relaxed it. r²SCAN at 500 eV (PAW, Γ point, dipole correction) then relaxed it for up to 12 steps, towards 0.12 eV/Å. Atoms tagged 0 stayed where the potentials put them, and those tagged 2 moved as one body. The undoped stacks' and crystalline oxides' values were calculated beforehand in the DFT code, with the same PAW files. A threshold shift is the vacuum step of a blank, which is the same stack with a layer of HfO₂, less this stack's.", "check_against_measurements": "This method missed its check: for six elements, differences between mean shifts were 0.32 V off, where 0.25 was allowed and predicting no change gives 0.44. That supports a large change's direction, and not its size. The other quantities are unchecked. No measured shift was compared for Be. No measured shift was compared for Ra.", "limits": "There is no silicon channel, gate metal or fixed charge, and the layer was put at the interface by hand. The potentials have no explicit long-range electrostatics. PET-MAD's energies favour large dipoles more than r²SCAN's do, so it probably exaggerates differences between layers. The slab's free faces can set its gap. The melt's height is fixed by an assumed volume for each oxide, which the added thickness mostly repeats.", "note": "This is one small glass. Its step scatters from glass to glass by 0.6 to 1.2 V, depending on the layer, so only the mean of many is a prediction. A state's shares are as the DFT code divides it among the atoms, and another division would give other shares.", "zero_of_the_shifts": "The blank only adds HfO₂ to HfO₂, which should shift nothing, yet its vacuum step lies 0.26 ± 0.05 V from that of the stack with no layer, for an unknown cause. So the zero of these shifts is unsure by about that much, and those from the blank were mostly more negative than the measured ones.", "threshold_shift_of_all_cells_V": {"mean": -0.628, "standard_error": 0.077, "cells": 128, "mean_from_the_stack_with_no_layer": -0.363}, "r2SCAN": {"vacuum_step_hafnia_less_silica_eV": -1.103, "slab_gap_eV": 3.502, "highest_filled_state_shares": {"Si": 0.0, "O": 0.88, "Hf": 0.01, "Ra": 0.08, "Be": 0.03}, "lowest_empty_state_shares": {"Si": 0.0, "O": 0.4, "Hf": 0.6, "Ra": 0.01, "Be": 0.0}, "threshold_shift_V": -0.503, "largest_force_left_eV_per_angstrom": 0.091, "dopants": {"Be": {"effective_coordination_number": 3.1, "oxygen_bond_angstrom": 1.574, "share_of_its_oxygens_on_Si": 0.23, "share_of_its_oxygens_on_Hf": 0.69}, "Ra": {"effective_coordination_number": 6.44, "oxygen_bond_angstrom": 2.836, "share_of_its_oxygens_on_Si": 0.26, "share_of_its_oxygens_on_Hf": 0.78}}, "Si_O_Si_bridges": 42, "oxygens_on_one_Si": 11, "O_O_bonds": 0}, "structure_from_the_learned_potentials": {"cell_angstrom": [10.5, 10.5, 29.0], "elements": "Si Si O O Si O O Si O Si Si Si O O O O Si Si O O O O Si O O O O O Si O Si O O O O O Si O Si O Si O O O O O O O O O Si O Si Si Si Si O Si O O O O O Si Si O O O O O O Si O Hf O Hf O O O O O O O O O Hf O Hf Hf O O O O O O Hf Hf O Hf Hf O O O O O O Hf Hf O Hf Hf Hf O O Hf O Hf O O Hf O Hf O O Hf Hf O Hf O O O O O O Hf O O O O Hf O Hf O O O Ra Ra O O Ra Be O O Be O Be O Ra O Be", "tags": "0110000100011010001011010101101001010110101110000001011100011110110101012221211111212112122112121111211222211121222122222222121122211122112211111111111111111111", "positions_angstrom": [[4.136, 7.156, 6.385], [7.778, 10.014, 12.309], [7.383, 3.016, 11.166], [8.192, 3.64, 8.703], [0.783, 10.255, 6.037], [3.46, 0.611, 9.069], [5.888, 6.121, 8.604], [1.386, 7.164, 11.421], [10.328, 5.417, 7.982], [1.398, 2.364, 6.53], [1.23, 7.497, 5.956], [6.979, 7.216, 12.309], [0.092, 6.762, 12.295], [1.045, 3.868, 6.106], [3.061, 0.47, 11.659], [9.166, 0.664, 8.902], [3.33, 0.616, 7.462], [4.938, 7.411, 9.0], [8.074, 6.258, 13.049], [4.761, 0.127, 6.922], [8.668, 9.437, 11.138], [10.032, 4.571, 13.58], [5.347, 4.935, 7.582], [1.582, 8.757, 11.369], [4.253, 4.158, 8.491], [7.246, 7.302, 10.76], [7.31, 9.97, 7.138], [1.355, 6.471, 9.966], [1.5, 10.349, 11.593], [4.71, 5.647, 6.266], [8.648, 3.59, 10.266], [0.608, 2.029, 7.912], [0.932, 1.259, 5.402], [0.98, 0.574, 10.22], [3.703, 7.352, 7.944], [2.694, 2.878, 10.215], [5.804, 9.42, 7.206], [5.721, 2.595, 13.318], [4.221, 6.377, 11.674], [8.168, 1.87, 6.756], [10.474, 1.485, 9.329], [9.794, 10.191, 6.633], [4.919, 2.303, 10.67], [8.566, 0.281, 13.473], [2.719, 6.576, 12.286], [0.265, 6.257, 5.513], [1.03, 7.616, 7.586], [5.348, 8.243, 6.138], [2.071, 10.156, 7.055], [5.714, 8.797, 8.71], [7.937, 3.423, 7.13], [9.968, 2.655, 10.321], [8.584, 0.428, 7.38], [3.412, 1.41, 10.429], [4.054, 3.748, 10.032], [9.865, 8.444, 16.831], [6.418, 3.913, 6.953], [10.377, 4.962, 6.42], [2.784, 7.264, 5.528], [4.31, 7.419, 10.469], [1.001, 1.533, 15.577], [9.11, 4.952, 11.0], [6.562, 0.547, 11.82], [0.256, 6.779, 8.75], [6.242, 2.118, 11.866], [6.949, 8.718, 13.02], [2.973, 2.084, 6.832], [9.556, 7.596, 9.369], [0.846, 8.879, 5.186], [7.379, 7.877, 19.705], [8.918, 4.305, 6.175], [9.465, 5.565, 12.477], [3.54, 0.342, 23.75], [10.16, 7.34, 22.287], [6.026, 2.091, 21.986], [0.139, 5.693, 18.709], [6.024, 5.59, 21.994], [6.074, 0.692, 15.838], [9.898, 0.366, 20.236], [0.569, 4.442, 17.172], [4.807, 3.809, 20.155], [3.051, 2.955, 15.766], [0.775, 9.089, 21.994], [10.45, 8.93, 15.41], [0.772, 5.591, 22.0], [7.037, 6.9, 17.82], [10.352, 6.93, 17.078], [2.247, 2.091, 23.378], [7.486, 0.344, 17.131], [8.789, 3.839, 23.755], [8.749, 2.096, 21.791], [10.327, 9.362, 18.091], [9.954, 4.076, 20.096], [3.502, 2.098, 21.794], [5.834, 3.81, 16.217], [10.16, 3.84, 22.284], [3.685, 2.045, 19.61], [8.94, 0.869, 16.03], [4.949, 2.198, 15.194], [1.496, 2.606, 17.439], [6.025, 9.09, 21.991], [10.211, 7.419, 20.098], [10.301, 2.125, 18.217], [3.501, 9.088, 21.798], [3.538, 3.84, 23.753], [8.747, 5.589, 21.798], [2.246, 5.589, 23.383], [5.793, 9.106, 19.608], [4.999, 2.053, 18.152], [9.04, 9.083, 19.693], [2.246, 9.089, 23.382], [10.206, 0.227, 14.621], [8.789, 0.343, 23.745], [8.787, 7.34, 23.757], [7.495, 9.089, 23.379], [4.608, 7.434, 20.137], [10.163, 0.341, 22.278], [6.347, 3.839, 23.804], [3.497, 5.589, 21.797], [7.497, 2.091, 23.375], [3.537, 7.339, 23.752], [4.913, 0.341, 22.28], [6.35, 0.342, 23.804], [1.097, 3.839, 23.81], [3.769, 5.552, 19.597], [7.495, 5.589, 23.382], [7.678, 2.251, 17.911], [8.959, 2.197, 19.596], [1.1, 0.341, 23.805], [1.097, 7.342, 23.814], [6.347, 7.341, 23.807], [3.615, 0.751, 14.703], [7.456, 10.421, 19.187], [4.674, 0.224, 20.166], [4.909, 3.84, 22.279], [8.749, 9.086, 21.796], [2.658, 3.716, 18.845], [4.287, 6.183, 15.519], [0.775, 2.092, 21.991], [4.91, 7.338, 22.281], [2.358, 1.088, 18.514], [6.157, 3.587, 18.42], [7.472, 3.684, 19.969], [6.942, 6.129, 16.04], [5.446, 6.657, 12.689], [1.94, 5.542, 15.104], [4.916, 8.743, 14.954], [2.079, 6.352, 18.943], [5.651, 8.621, 17.72], [8.643, 3.856, 15.586], [8.44, 4.909, 20.173], [0.826, 0.25, 12.958], [8.475, 5.677, 18.675], [8.497, 8.142, 10.299], [4.357, 4.855, 11.122], [2.45, 1.629, 15.104], [5.463, 5.584, 18.354], [2.154, 9.082, 19.366], [8.214, 8.617, 17.014], [5.535, 5.404, 15.894]]}, "structure_after_r2SCAN": {"cell_angstrom": [10.5, 10.5, 29.0], "elements": "Si Si O O Si O O Si O Si Si Si O O O O Si Si O O O O Si O O O O O Si O Si O O O O O Si O Si O Si O O O O O O O O O Si O Si Si Si Si O Si O O O O O Si Si O O O O O O Si O Hf O Hf O O O O O O O O O Hf O Hf Hf O O O O O O Hf Hf O Hf Hf O O O O O O Hf Hf O Hf Hf Hf O O Hf O Hf O O Hf O Hf O O Hf Hf O Hf O O O O O O Hf O O O O Hf O Hf O O O Ra Ra O O Ra Be O O Be O Be O Ra O Be", "tags": "0110000100011010001011010101101001010110101110000001011100011110110101012221211111212112122112121111211222211121222122222222121122211122112211111111111111111111", "positions_angstrom": [[4.136, 7.156, 6.385], [7.649, 10.072, 12.134], [7.328, 3.007, 11.143], [8.192, 3.64, 8.703], [0.783, 10.255, 6.037], [3.46, 0.611, 9.069], [5.888, 6.121, 8.604], [1.371, 7.158, 11.393], [10.328, 5.417, 7.982], [1.398, 2.364, 6.53], [1.23, 7.497, 5.956], [6.948, 7.268, 12.269], [0.075, 6.752, 12.258], [1.045, 3.868, 6.106], [2.993, 0.492, 11.637], [9.166, 0.664, 8.902], [3.33, 0.616, 7.462], [4.938, 7.411, 9.0], [8.061, 6.336, 13.004], [4.761, 0.127, 6.922], [8.573, 9.461, 11.007], [9.93, 4.539, 13.497], [5.347, 4.935, 7.582], [1.579, 8.748, 11.29], [4.253, 4.158, 8.491], [7.195, 7.311, 10.71], [7.31, 9.97, 7.138], [1.355, 6.443, 9.945], [1.452, 10.331, 11.542], [4.71, 5.647, 6.266], [8.608, 3.586, 10.274], [0.608, 2.029, 7.912], [0.932, 1.259, 5.402], [0.98, 0.584, 10.166], [3.703, 7.352, 7.944], [2.616, 2.902, 10.171], [5.804, 9.42, 7.206], [5.547, 2.545, 13.205], [4.19, 6.386, 11.671], [8.168, 1.87, 6.756], [10.455, 1.508, 9.326], [9.794, 10.191, 6.633], [4.839, 2.336, 10.607], [8.424, 0.509, 13.175], [2.691, 6.608, 12.275], [0.265, 6.257, 5.513], [1.03, 7.616, 7.586], [5.348, 8.243, 6.138], [2.071, 10.156, 7.055], [5.714, 8.797, 8.71], [7.937, 3.423, 7.13], [9.94, 2.66, 10.33], [8.584, 0.428, 7.38], [3.326, 1.432, 10.406], [3.991, 3.759, 10.021], [9.551, 8.455, 16.588], [6.418, 3.913, 6.953], [10.377, 4.962, 6.42], [2.784, 7.264, 5.528], [4.284, 7.421, 10.454], [0.667, 1.608, 15.374], [9.036, 4.979, 10.955], [6.397, 0.528, 11.593], [0.256, 6.779, 8.75], [6.146, 2.104, 11.785], [6.898, 8.788, 12.931], [2.973, 2.084, 6.832], [9.553, 7.593, 9.357], [0.846, 8.879, 5.186], [7.053, 7.891, 19.471], [8.918, 4.305, 6.175], [9.408, 5.581, 12.433], [3.197, 0.353, 23.496], [9.817, 7.35, 22.032], [5.683, 2.101, 21.732], [-0.185, 5.731, 18.473], [5.681, 5.6, 21.739], [5.727, 0.654, 15.612], [9.576, 0.371, 19.987], [0.245, 4.468, 16.978], [4.489, 3.813, 19.899], [2.72, 3.009, 15.611], [0.432, 9.099, 21.74], [10.133, 8.938, 15.162], [0.429, 5.602, 21.745], [6.69, 6.912, 17.576], [10.032, 6.938, 16.831], [1.904, 2.102, 23.124], [7.118, 0.296, 16.9], [8.445, 3.85, 23.501], [8.406, 2.106, 21.536], [10.032, 9.361, 17.843], [9.614, 4.096, 19.848], [3.159, 2.108, 21.54], [5.55, 3.857, 15.997], [9.816, 3.851, 22.029], [3.356, 2.052, 19.354], [8.592, 0.77, 15.817], [4.625, 2.202, 15.059], [1.168, 2.657, 17.233], [5.682, 9.1, 21.737], [9.875, 7.428, 19.861], [9.911, 2.174, 17.932], [3.157, 9.099, 21.543], [3.195, 3.85, 23.498], [8.403, 5.6, 21.544], [1.903, 5.6, 23.129], [5.472, 9.12, 19.378], [4.617, 2.088, 17.841], [8.723, 9.092, 19.429], [1.903, 9.099, 23.127], [9.946, 0.272, 14.448], [8.446, 0.353, 23.491], [8.444, 7.351, 23.502], [7.152, 9.099, 23.125], [4.284, 7.448, 19.888], [9.82, 0.351, 22.024], [6.004, 3.849, 23.55], [3.154, 5.6, 21.542], [7.154, 2.102, 23.121], [3.194, 7.35, 23.497], [4.57, 0.351, 22.026], [6.006, 0.353, 23.55], [0.754, 3.849, 23.556], [3.433, 5.564, 19.343], [7.152, 5.599, 23.127], [7.296, 2.216, 17.654], [8.597, 2.178, 19.32], [0.757, 0.352, 23.55], [0.754, 7.353, 23.56], [6.004, 7.351, 23.553], [3.272, 0.825, 14.51], [7.134, 10.445, 18.978], [4.357, 0.256, 19.916], [4.566, 3.85, 22.025], [8.406, 9.097, 21.542], [2.322, 3.747, 18.657], [4.011, 6.204, 15.263], [0.432, 2.102, 21.737], [4.567, 7.348, 22.026], [1.985, 1.129, 18.319], [5.815, 3.599, 18.148], [7.138, 3.688, 19.7], [6.643, 6.174, 15.801], [5.428, 6.68, 12.656], [1.576, 5.671, 14.952], [4.608, 8.745, 14.714], [1.754, 6.38, 18.712], [5.355, 8.684, 17.479], [8.387, 3.86, 15.495], [8.123, 4.892, 19.886], [0.698, 0.172, 12.869], [8.132, 5.673, 18.406], [8.448, 8.135, 10.238], [4.28, 4.861, 11.116], [2.132, 1.718, 14.925], [5.122, 5.608, 18.106], [1.816, 9.09, 19.192], [7.908, 8.619, 16.814], [5.242, 5.436, 15.64]]}, "run_times": ["melt and quench of 2 cells with the learned potential PET-MAD, 64 runs (160 atoms): 2,158 to 6,108 s each on 4 vCPUs (AMD EPYC, Intel Xeon).", "r²SCAN relaxation, 128 runs (160 atoms): 242 to 1,417 s each on 16 vCPUs (AMD EPYC, Intel Xeon).", "HSE06 single point, 4 runs (160 atoms): 644 to 973 s each on 16 vCPUs (AMD EPYC, Intel Xeon)."]}